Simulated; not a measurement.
{"material": "P-3m1 PtTe₂(0001) on Pnma TiSi(210)", "family": "joints between two conductors", "design": {"substrate": "TiSi", "film": "PtTe2", "fit": 1}, "method": "One abrupt interface between two stoichiometric slabs in vacuum, at 0 K, with the film strained to the substrate. Indices are on the axes of each space group's standard setting. Each crystal was relaxed beforehand in r²SCAN+rVV10 in VASP. The learned potential PET-MAD ranked its faces and endings, and with D3 chose the arrangement, and but for magnetic metals and some other magnets set the film's thinning and inner displacements and each slab's far face, which DFT holds as they are. r²SCAN+rVV10 in our DFT code (PAW, 480 eV, dipole correction) relaxed up to 6 Å on each side of the interface, and the same atoms of each slab alone, for up to three pairs of endings. The values are those of the pair with the highest work of separation less the cost of its two cuts, which is the potential's less what the bare slabs gain in DFT.", "check_against_measurements": {"summary": "The works were compared with published values for 30 pairs. The 6 pairs of solid elements, whose values rest on estimated surface energies, were 0.27 J/m² off (root mean square), but the 24 of a metal on a carbide, nitride or boride, mostly measured as liquid drops and then raised by 28% (the median by which the solid metals' calculated surface energies exceed their liquids' measured surface tensions), were 1.3 J/m² too high on average, and their differences hardly beat predicting none (1.15 against 1.26 J/m²). The work functions of 41 faces, nearly all of elements, were 0.31 eV off, and 0.11 eV too low on average. Works between other compounds, and the distance, are unchecked. About a fifth of the library was added after this comparison: most of its magnets, ordered alloys and semimetals, every crystal of over 24 atoms, and those with Pr, Nd or a noble gas.", "properties": {"work of separation": {"bar": "missed, with an error in a change of 1.18 J/m², against a bar of 0.45 and 1.44 for predicting no change", "least_change_taken_as_resolved": "1.45 J/m²"}, "contact potential": {"bar": "missed, with an error in a change of 0.41 eV, against a bar of 0.30 and 0.82 for predicting no change", "least_change_taken_as_resolved": "0.45 eV"}}}, "warnings": ["Nothing tests how far the two crystals would react in time, or whether this interface could be grown. Other faces, endings or oxygen contents can give very different values."], "substrate": {"formula": "TiSi", "space_group": "Pnma", "lattice_lengths_A": [6.5, 3.627, 4.988], "face": "(210)", "cells_in_the_ending": 1, "outer_planes_before_relaxing": "Ti₂Si₂, Ti₂Si₂ at 0.7 Å, Ti₂Si₂ at 2.5 Å", "on_the_relaxed_bare_face": "each element's outermost atom lies at a depth of 0.0 Å for Si and 0.4 Å for Ti", "bare_work_function_eV": 4.48}, "film": {"formula": "PtTe2", "space_group": "P-3m1", "lattice_lengths_A": [4.042, 4.042, 5.304], "face": "(0001)", "cells_in_the_ending": 1, "outer_planes_before_relaxing": "Te, Pt at 1.4 Å, Te at 2.7 Å", "on_the_relaxed_bare_face": "each element's outermost atom lies at a depth of 0.0 Å for Te and 1.4 Å for Pt", "note": "The lattice lengths are the unstrained crystal's, and the bare levels the strained film's.", "bare_work_function_eV": 4.51}, "fit": "10 cells of PtTe₂(0001) on 3 of TiSi(210), with [5-4-10] along [1-21], in 145.8 Å² and 210 atoms; the film is strained by +3.8% and −0.8% in the plane and −1.8% along its normal", "values": {"work_of_separation_J_per_m2": 0.99, "shortest_distance_across_A": 2.68, "contact_potential_eV": 0.03}, "standard_errors": {}, "definitions": {"work_of_separation_J_per_m2": "The energy to part the interface into two relaxed slabs, with the film still strained.", "shortest_distance_across_A": "The shortest distance between an atom of the substrate and one of the film.", "contact_potential_eV": "The film's work function less the substrate's, on the bare faces that join."}, "search": ["the learned potential PET-MAD, with D3's dispersion, relaxed 32 placings, and has a work of separation of 1.26 J/m² for this one", "TiSi ends, before relaxing and in one cell of its face, in Ti₂Si₂, Ti₂Si₂ at 0.7 Å, Ti₂Si₂ at 2.5 Å", "PtTe₂ ends, before relaxing and in one cell of its face, in Te, Pt at 1.4 Å, Te at 2.7 Å"], "other_endings": [], "bonding": "shortest distance across 2.68 Å (Te–Si, the film's atom first); contacts within 1.17 times their covalent radii and 0.7 Å of both atoms' shortest: Te–Si 2.7 per nm² at 2.68–2.85 Å, Te–Ti 7.5 per nm² at 2.71–3.00 Å", "structure": {"cell_A": [[4.988, 9.74, 0.0], [-9.976, 9.74, 0.0], [0.0, 0.0, 40.32]], "symbols": "Si Si Ti Ti Ti Ti Si Si Si Si Ti Ti Ti Ti Si Si Si Si Ti Ti Ti Ti Si Si Si Si Ti Ti Ti Ti Si Si Si Si Ti Ti Ti Ti Si Si Si Si Ti Ti Ti Ti Si Si Si Si Ti Ti Ti Ti Si Si Si Si Ti Ti Ti Ti Si Si Si Si Ti Ti Ti Ti Si Si Si Si Ti Ti Ti Ti Si Si Si Si Ti Ti Ti Ti Si Si Si Si Ti Ti Ti Ti Si Si Si Si Ti Ti Ti Ti Si Si Si Si Ti Ti Ti Ti Si Si Si Si Ti Ti Ti Ti Si Si Te Pt Te Te Pt Te Te Pt Te Te Pt Te Te Pt Te Te Pt Te Te Pt Te Te Pt Te Te Pt Te Te Pt Te Te Pt Te Te Pt Te Te Pt Te Te Pt Te Te Pt Te Te Pt Te Te Pt Te Te Pt Te Te Pt Te Te Pt Te Te Pt Te Te Pt Te Te Pt Te Te Pt Te Te Pt Te Te Pt Te Te Pt Te Te Pt Te Te Pt Te Te Pt Te", "substrate_atoms": 120, "positions_from_the_learned_potential_A": [[-3.23, 16.28, 7.16], [-4.25, 11.41, 7.16], [-4.38, 18.64, 7.6], [-3.11, 13.77, 7.6], [-5.64, 6.01, 8.02], [-1.85, 10.88, 8.01], [-6.82, 8.3, 7.87], [-0.66, 13.17, 7.87], [-8.14, 9.21, 9.74], [-4.33, 14.08, 9.74], [-4.33, 11.52, 9.83], [-3.15, 16.39, 9.83], [-5.6, 8.62, 10.34], [-1.88, 13.49, 10.34], [-1.75, 10.94, 10.52], [-5.74, 6.07, 10.52], [-3.22, 11.86, 12.13], [-4.27, 16.73, 12.13], [-4.35, 14.16, 12.28], [-8.12, 9.29, 12.28], [-0.64, 11.29, 12.77], [-1.85, 16.16, 12.77], [-1.78, 13.6, 12.9], [-5.71, 8.72, 12.89], [-3.22, 14.52, 14.55], [-9.25, 9.65, 14.56], [-4.35, 16.83, 14.7], [-3.13, 11.96, 14.68], [-0.64, 13.93, 15.17], [-6.84, 9.05, 15.15], [-1.78, 16.24, 15.37], [-0.69, 11.37, 15.29], [-3.19, 17.21, 17.07], [-4.3, 12.32, 17.08], [-4.35, 9.73, 17.08], [-3.18, 14.65, 17.09], [-5.64, 6.84, 17.67], [-1.9, 11.7, 17.43], [-6.8, 9.26, 17.72], [-0.8, 14.01, 17.77], [1.76, 6.54, 7.16], [0.74, 1.67, 7.16], [0.61, 8.9, 7.6], [1.88, 4.03, 7.6], [-5.64, 15.75, 8.02], [-6.84, 10.88, 8.01], [3.16, 8.3, 7.87], [-5.65, 13.17, 7.87], [1.83, 9.21, 9.74], [0.66, 4.34, 9.74], [0.65, 1.78, 9.83], [1.84, 6.65, 9.83], [4.37, 8.62, 10.34], [-6.87, 13.49, 10.34], [-6.73, 10.94, 10.52], [-5.74, 15.81, 10.52], [-8.2, 11.86, 12.13], [0.72, 6.99, 12.13], [0.64, 4.42, 12.28], [1.85, 9.29, 12.28], [-5.63, 11.29, 12.77], [3.13, 6.42, 12.77], [-6.76, 13.59, 12.89], [4.27, 8.72, 12.9], [1.77, 4.79, 14.53], [0.73, 9.64, 14.54], [0.62, 7.09, 14.68], [-8.12, 11.96, 14.7], [-5.64, 13.93, 15.16], [3.13, 9.07, 15.17], [3.19, 6.51, 15.34], [-5.68, 11.37, 15.32], [1.78, 7.47, 17.06], [0.69, 2.59, 17.1], [-9.31, 9.77, 17.12], [1.83, 4.9, 17.04], [-5.63, 16.62, 17.62], [-6.85, 11.78, 17.49], [3.26, 9.19, 17.76], [-5.72, 14.12, 17.75], [-3.23, 6.54, 7.16], [0.74, 11.41, 7.16], [-4.38, 8.9, 7.6], [-3.11, 4.03, 7.6], [-0.65, 6.01, 8.02], [3.14, 10.88, 8.01], [-1.83, 8.3, 7.87], [-0.66, 3.43, 7.87], [-3.16, 9.21, 9.74], [-4.33, 4.34, 9.74], [0.65, 11.52, 9.83], [-3.15, 6.65, 9.83], [-0.62, 8.62, 10.34], [-1.88, 3.75, 10.34], [3.24, 10.94, 10.52], [-0.75, 6.07, 10.52], [1.77, 11.86, 12.13], [-4.27, 6.99, 12.13], [-4.35, 4.42, 12.28], [-3.13, 9.29, 12.28], [-0.64, 1.55, 12.77], [-1.85, 6.42, 12.77], [-1.78, 3.85, 12.9], [-0.72, 8.72, 12.89], [-3.23, 4.76, 14.55], [-4.26, 9.64, 14.55], [-4.36, 7.08, 14.7], [1.87, 11.95, 14.69], [-0.63, 4.19, 15.17], [-1.86, 9.05, 15.15], [-1.82, 6.49, 15.32], [-0.7, 1.64, 15.34], [-3.2, 7.44, 17.08], [0.67, 12.3, 17.06], [0.65, 9.76, 17.06], [-3.19, 4.87, 17.1], [-0.64, 6.93, 17.48], [-1.88, 1.97, 17.55], [-1.78, 9.24, 17.75], [-0.76, 4.41, 17.79], [-5.7, 14.86, 33.16], [-4.01, 13.23, 31.81], [-3.32, 15.5, 30.48], [-5.55, 14.83, 27.88], [-3.87, 13.21, 26.54], [-3.19, 15.48, 25.21], [-5.37, 14.84, 22.7], [-3.73, 13.17, 21.36], [-3.09, 15.35, 19.83], [3.27, 9.02, 33.16], [-5.01, 17.13, 31.81], [-9.31, 9.65, 30.48], [3.43, 8.99, 27.88], [-4.86, 17.1, 26.54], [-9.17, 9.63, 25.21], [3.59, 8.93, 22.62], [-4.74, 17.04, 21.21], [-9.07, 9.62, 19.95], [-8.7, 11.94, 33.16], [-7.0, 10.31, 31.81], [-6.32, 12.57, 30.48], [-8.54, 11.91, 27.88], [-6.86, 10.29, 26.54], [-6.18, 12.55, 25.21], [-8.4, 11.83, 22.73], [-6.75, 10.22, 21.33], [-6.09, 12.52, 20.07], [-0.72, 9.99, 33.16], [0.98, 8.36, 31.81], [1.67, 10.63, 30.48], [-0.56, 9.96, 27.88], [1.12, 8.34, 26.54], [1.8, 10.61, 25.21], [-0.34, 9.97, 22.74], [1.29, 8.31, 21.36], [1.76, 10.59, 19.8], [-2.71, 3.17, 33.16], [-1.02, 1.54, 31.81], [-0.33, 3.81, 30.48], [-2.55, 3.15, 27.88], [-0.87, 1.52, 26.54], [-0.19, 3.79, 25.21], [-2.48, 3.05, 22.71], [-0.78, 1.45, 21.33], [-0.1, 3.77, 20.23], [0.28, 6.09, 33.16], [1.97, 4.46, 31.81], [2.66, 6.73, 30.48], [0.44, 6.07, 27.88], [2.12, 4.44, 26.54], [2.8, 6.71, 25.21], [0.63, 6.07, 22.81], [-7.71, 14.14, 21.44], [2.9, 6.62, 20.0], [-1.71, 13.89, 33.16], [-0.02, 12.26, 31.81], [-4.32, 4.78, 30.48], [-1.56, 13.86, 27.88], [0.12, 12.23, 26.54], [-4.18, 4.76, 25.21], [-1.46, 13.92, 22.64], [0.24, 12.24, 21.35], [-3.96, 4.74, 19.89], [-3.71, 7.07, 33.16], [-2.02, 5.44, 31.81], [-1.33, 7.7, 30.48], [-3.55, 7.04, 27.88], [-1.87, 5.42, 26.54], [-1.19, 7.68, 25.21], [-3.51, 7.02, 22.66], [-1.75, 5.37, 21.54], [-1.0, 7.56, 20.13], [-7.7, 8.04, 33.16], [-6.01, 6.41, 31.81], [-5.32, 8.68, 30.48], [-7.54, 8.02, 27.88], [-5.86, 6.39, 26.54], [-5.18, 8.66, 25.21], [-7.4, 7.9, 22.57], [-5.73, 6.37, 21.09], [-4.96, 8.78, 19.82], [-4.71, 10.96, 33.16], [-3.01, 9.33, 31.81], [-2.32, 11.6, 30.48], [-4.55, 10.94, 27.88], [-2.87, 9.31, 26.54], [-2.19, 11.58, 25.21], [-4.43, 10.85, 22.69], [-2.7, 9.25, 21.39], [-2.04, 11.54, 20.11]], "relaxed_positions_A": [[-3.23, 16.28, 7.16], [-4.25, 11.41, 7.16], [-4.38, 18.64, 7.6], [-3.11, 13.77, 7.6], [-5.64, 6.01, 8.02], [-1.85, 10.88, 8.01], [-6.82, 8.3, 7.87], [-0.66, 13.17, 7.87], [-8.14, 9.21, 9.74], [-4.33, 14.08, 9.74], [-4.33, 11.52, 9.83], [-3.15, 16.39, 9.83], [-5.6, 8.62, 10.34], [-1.88, 13.49, 10.34], [-1.75, 10.94, 10.52], [-5.74, 6.07, 10.52], [-3.22, 11.86, 12.13], [-4.27, 16.73, 12.13], [-4.35, 14.16, 12.28], [-8.12, 9.29, 12.28], [-0.64, 11.29, 12.77], [-1.85, 16.16, 12.77], [-1.78, 13.6, 12.91], [-5.71, 8.72, 12.91], [-3.22, 14.56, 14.56], [-9.25, 9.68, 14.56], [-4.37, 16.86, 14.72], [-3.13, 12.0, 14.7], [-0.64, 13.99, 15.19], [-6.84, 9.11, 15.18], [-1.8, 16.29, 15.38], [-0.68, 11.42, 15.29], [-3.2, 17.25, 17.11], [-4.3, 12.37, 17.1], [-4.36, 9.79, 17.1], [-3.17, 14.7, 17.13], [-5.63, 6.89, 17.68], [-1.91, 11.74, 17.44], [-6.8, 9.28, 17.77], [-0.8, 14.04, 17.8], [1.76, 6.54, 7.16], [0.74, 1.67, 7.16], [0.61, 8.9, 7.6], [1.88, 4.03, 7.6], [-5.64, 15.75, 8.02], [-6.84, 10.88, 8.01], [3.16, 8.3, 7.87], [-5.65, 13.17, 7.87], [1.83, 9.21, 9.74], [0.66, 4.34, 9.74], [0.65, 1.78, 9.83], [1.84, 6.65, 9.83], [4.37, 8.62, 10.34], [-6.87, 13.49, 10.34], [-6.73, 10.94, 10.52], [-5.74, 15.81, 10.52], [-8.2, 11.86, 12.13], [0.72, 6.99, 12.13], [0.64, 4.42, 12.28], [1.85, 9.29, 12.28], [-5.63, 11.29, 12.77], [3.13, 6.42, 12.77], [-6.76, 13.6, 12.9], [4.27, 8.73, 12.92], [1.77, 4.82, 14.52], [0.72, 9.68, 14.54], [0.61, 7.12, 14.7], [-8.11, 12.0, 14.71], [-5.64, 13.99, 15.17], [3.13, 9.12, 15.19], [3.17, 6.56, 15.35], [-5.68, 11.43, 15.32], [1.76, 7.51, 17.09], [0.68, 2.64, 17.11], [-9.32, 9.83, 17.14], [1.83, 4.95, 17.02], [-5.66, 16.64, 17.62], [-6.86, 11.83, 17.51], [3.27, 9.22, 17.8], [-5.73, 14.14, 17.77], [-3.23, 6.54, 7.16], [0.74, 11.41, 7.16], [-4.38, 8.9, 7.6], [-3.11, 4.03, 7.6], [-0.65, 6.01, 8.02], [3.14, 10.88, 8.01], [-1.83, 8.3, 7.87], [-0.66, 3.43, 7.87], [-3.16, 9.21, 9.74], [-4.33, 4.34, 9.74], [0.65, 11.52, 9.83], [-3.15, 6.65, 9.83], [-0.62, 8.62, 10.34], [-1.88, 3.75, 10.34], [3.24, 10.94, 10.52], [-0.75, 6.07, 10.52], [1.77, 11.86, 12.13], [-4.27, 6.99, 12.13], [-4.35, 4.42, 12.28], [-3.13, 9.29, 12.28], [-0.64, 1.55, 12.77], [-1.85, 6.42, 12.77], [-1.77, 3.85, 12.91], [-0.72, 8.72, 12.9], [-3.23, 4.8, 14.55], [-4.27, 9.68, 14.55], [-4.38, 7.12, 14.72], [1.87, 11.98, 14.71], [-0.63, 4.25, 15.18], [-1.87, 9.1, 15.15], [-1.83, 6.54, 15.32], [-0.69, 1.68, 15.35], [-3.2, 7.48, 17.1], [0.66, 12.36, 17.05], [0.63, 9.82, 17.08], [-3.16, 4.92, 17.11], [-0.65, 6.95, 17.49], [-1.88, 2.03, 17.56], [-1.79, 9.26, 17.76], [-0.75, 4.44, 17.83], [-5.63, 14.8, 33.23], [-3.94, 13.17, 31.88], [-3.25, 15.44, 30.55], [-5.47, 14.77, 27.94], [-3.79, 13.15, 26.61], [-3.11, 15.42, 25.27], [-5.29, 14.8, 22.77], [-3.68, 13.13, 21.43], [-3.06, 15.33, 19.9], [3.35, 8.96, 33.23], [-4.93, 17.07, 31.88], [-9.23, 9.59, 30.55], [3.51, 8.93, 27.94], [-4.79, 17.04, 26.61], [-9.09, 9.57, 25.27], [3.63, 8.94, 22.67], [-4.67, 17.02, 21.35], [-9.0, 9.63, 20.07], [-8.62, 11.88, 33.23], [-6.93, 10.25, 31.88], [-6.24, 12.51, 30.55], [-8.46, 11.85, 27.94], [-6.78, 10.22, 26.61], [-6.1, 12.49, 25.27], [-8.24, 11.85, 22.89], [-6.67, 10.19, 21.48], [-6.1, 12.43, 20.12], [-0.64, 9.93, 33.23], [1.05, 8.3, 31.88], [1.74, 10.57, 30.55], [-0.48, 9.9, 27.94], [1.2, 8.28, 26.61], [1.88, 10.55, 25.27], [-0.28, 9.94, 22.79], [1.33, 8.27, 21.42], [1.64, 10.47, 19.68], [-2.64, 3.11, 33.23], [-0.94, 1.48, 31.88], [-0.25, 3.75, 30.55], [-2.48, 3.09, 27.94], [-0.8, 1.46, 26.61], [-0.12, 3.73, 25.27], [-2.45, 3.0, 22.73], [-0.64, 1.45, 21.52], [-0.01, 3.72, 20.3], [0.36, 6.03, 33.23], [2.05, 4.4, 31.88], [2.74, 6.67, 30.55], [0.52, 6.01, 27.94], [2.2, 4.38, 26.61], [2.88, 6.65, 25.27], [0.7, 6.02, 22.89], [-7.62, 14.13, 21.53], [3.0, 6.62, 20.08], [-1.64, 13.83, 33.23], [0.06, 12.2, 31.88], [-4.24, 4.72, 30.55], [-1.48, 13.8, 27.94], [0.2, 12.17, 26.61], [-4.11, 4.7, 25.27], [-1.4, 13.89, 22.68], [0.25, 12.18, 21.38], [-3.94, 4.69, 19.91], [-3.63, 7.01, 33.23], [-1.94, 5.38, 31.88], [-1.25, 7.64, 30.55], [-3.47, 6.98, 27.94], [-1.8, 5.35, 26.61], [-1.11, 7.62, 25.27], [-3.45, 6.97, 22.68], [-1.69, 5.32, 21.58], [-0.95, 7.5, 20.19], [-7.62, 7.98, 33.23], [-5.93, 6.35, 31.88], [-5.24, 8.62, 30.55], [-7.46, 7.96, 27.94], [-5.79, 6.33, 26.61], [-5.1, 8.6, 25.27], [-7.34, 7.86, 22.67], [-5.68, 6.32, 21.2], [-4.94, 8.77, 19.86], [-4.63, 10.9, 33.23], [-2.94, 9.27, 31.88], [-2.25, 11.54, 30.55], [-4.47, 10.88, 27.94], [-2.79, 9.25, 26.61], [-2.11, 11.52, 25.27], [-4.35, 10.81, 22.77], [-2.63, 9.21, 21.45], [-2.02, 11.48, 20.14]], "largest_force_eV_per_A": 0.031}, "run_times": ["structure search with the learned potential PET-MAD and D3 (210 atoms): 280 s on 16 vCPUs (AMD EPYC).", "r²SCAN+rVV10 relaxation of a slab in our DFT code, 3 runs (90 to 210 atoms): 92 to 910 s each on 16 vCPUs (AMD EPYC).", "r²SCAN+rVV10 single point of a slab in our DFT code (210 atoms): 621 s on 60 vCPUs (AMD EPYC).", "r²SCAN+rVV10 single point of a slab in our DFT code, 2 runs (90 to 120 atoms): 208 to 250 s each on 16 vCPUs (Intel Xeon)."]}